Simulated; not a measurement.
{"subject": "Diffusion of Cl along the Σ13 (31-40)[0001] symmetric tilt boundary of Ru (hcp)", "series": ["Solutes and the host's own atoms diffusing along the Σ13 (31-40)[0001] symmetric tilt boundary of Ru (hcp), in which the moving element changes", "Diffusion of Cl along grain boundaries of Ru (hcp), in which the boundary changes", "Diffusion of Cl along the Σ13 (31-40)[0001] symmetric tilt boundary of metals, in which the host changes"], "method": "Plane-wave PAW r²SCAN, at a cutoff of 450 eV, with no spin–orbit coupling, zero-point energy, tunnelling or entropy. The periodic cell has 144 sites and one defect, 8.5 Å from its images. Its size is fixed, as are the atoms at its second boundary, 12.0 Å away. The perfect crystal's cell has 96 sites, and meshes that are about as dense. A learned potential proposed the defect's forms and the hops between them, some of several atoms at once, within about 4.5 Å of the boundary. An optimiser of ours then relaxed on r²SCAN's forces the forms that might be lowest, and the forms and saddles of the lowest routes, aiming at 0.03 eV/Å, on 5 k-points and with a Gaussian smearing of 0.25 eV. Those runs had no spin. It passed by those of the host's hops that the potential, corrected by the case's DFT results, put about 0.3 eV or more under their route's top. For some lesser hop it found only a path that stays under the route's top, and no saddle. Hops in which atoms pass from site to site in a ring round the cell were left out. Each relaxed hop was traced from end to end, in steps that move no atom by more than about 1 Å, so a short one may have no points but its ends and its top. No frequencies were calculated. Each energy is a single point on 30 k-points, with a search for lower electronic states, extrapolated from a smearing of 0.15 eV. There the program solves a few k-points and interpolates to the rest, and the search's trials take a coarser mesh. The other methods are such single points on r²SCAN's deciding structures, on 30 k-points, scaled to their own volume of Ru: PBEsol (390 eV, lengths × 0.9954) and RPBE (390 eV, lengths × 1.0116). Lengths, charges and moments are r²SCAN's. A route is a chain of hops that carries Cl on without end, at least partly along the named direction, and its migration barrier is its highest point over that defect's lowest form. A guest and its vacancy or extra atom travel together, within about half the cell's width, so routes on which they part are left out. Each activation energy counts from the lowest state in its own cell, so where the boundary binds the mover it can have a higher one than the crystal and still carry more. An activation energy adds the cost of forming that defect from the lowest state of Cl in the same cell, with the host's atoms taken from or given to the perfect crystal.", "known_errors": "In random cases without a gap, a second search, twice as hard and on another potential, changed the easiest direction's value by 0.03 eV on average (2% of the mean value), and by over 0.1 eV in 4 of 32, and the other direction's by 0.02 eV on average (1% of the mean value), and by over 0.1 eV in 3 of 32. In tests, mostly of metals' grain boundaries, a new search in a cell of about twice the area changed the easiest direction's value by 0.15 eV on average (8% of the mean value), and by over 0.1 eV in 7 of 12, and the other direction's by 0.13 eV on average (6% of the mean value), and by over 0.1 eV in 3 of 11. One ordered boundary or interface at 0 K isn't a real one, which is more disordered and has many routes.", "lab_check": "This sort missed its lab check, of activation energies in metals. Differences between guests in one metal were off by 0.41 eV, or 148% of their measured size. Differences between metals' self-diffusion were off by 0.50 eV, or 54% of their measured size. Most guests' measurements are of the triple product, which includes segregation, and were compared with the route's top over the guest in the perfect crystal. The median of three of our higher-energy boundaries stood for a polycrystal. Each was taken in its easiest direction, though a real polycrystal needs the harder ones too.", "clean_boundary": {"method": "r²SCAN", "crystal": "hcp", "sigma": 13, "disorientation_deg": 27.8, "work_of_separation_J_m2": 5.06, "roomiest_hole_radius_A": 1.99, "roomiest_hole_radius_in_the_bulk_A": 1.89, "repeat_in_coincidence_cells": 1, "found_by": "A search of 13,219 trials on interatomic potentials, ranked by the learned PET-MAD, varied the grains' slide, the boundary's number of atoms and its repeat, at the crystal's composition. r²SCAN relaxed the lowest candidates, and this is the lowest of those that ended soundly, or the simplest that ties with it."}, "doubts": ["Some of these results are doubtful; see the notes after them."], "in_the_perfect_crystal": [{"defect": "Cl on a site", "searched": {"PET-MAD": {"starts": 5, "forms": 1}, "r²SCAN": {"forms": 1}}, "forms": [{"form": "A", "Cl": {"neighbours_A": {"Ru": [2.31, 2.31, 2.31]}, "next_atom_beyond_those_A": 2.82, "Voronoi_volume_A3": 14.2, "from_the_nearest_Ru_site_A": 0.53, "Bader_charge_e": -0.48}, "over_the_lowest_form_eV": {"r²SCAN": 0.0}}], "lowest_form_over_the_lowest_state_of_Cl_here_eV": {"r²SCAN": 0.0, "PBEsol": 0.0, "RPBE": 0.0}}, {"defect": "Cl in place of Ru, with one Ru vacancy", "searched": {"PET-MAD": {"starts": 40, "forms": 15, "paths": 61}, "r²SCAN": {"forms": 2, "paths": 2, "further_tops_looked_at": 4}}, "forms": [{"form": "A", "Cl": {"neighbours_A": {"Ru": [2.37, 2.37, 2.37, 2.37]}, "next_atom_beyond_those_A": 3.05, "Voronoi_volume_A3": 17.1, "from_the_nearest_Ru_site_A": 1.31, "Bader_charge_e": -0.52}, "emptiest_Ru_site_before_it_was_emptied": {"neighbours_A": {"Ru": [2.64, 2.64, 2.64, 2.64, 2.64, 2.64, 2.7, 2.7, 2.7, 2.7, 2.7, 2.7]}, "next_atom_beyond_those_A": 3.78, "Voronoi_volume_A3": 13.5}, "nearest_atom_to_that_site_now_A": 1.33, "Cl_to_that_A": 1.33, "over_the_lowest_form_eV": {"r²SCAN": 0.0}}, {"form": "B", "Cl": {"neighbours_A": {"Ru": [2.34, 2.34, 2.34, 2.51, 2.96, 2.96, 2.97, 2.97]}, "next_atom_beyond_those_A": 3.54, "Voronoi_volume_A3": 16.9, "from_the_nearest_Ru_site_A": 1.35, "Bader_charge_e": -0.53}, "emptiest_Ru_site_before_it_was_emptied": {"neighbours_A": {"Ru": [2.64, 2.64, 2.64, 2.64, 2.64, 2.64, 2.7, 2.7, 2.7, 2.7, 2.7, 2.7]}, "next_atom_beyond_those_A": 3.78, "Voronoi_volume_A3": 13.5}, "nearest_atom_to_that_site_now_A": 1.35, "Cl_to_that_A": 1.35, "over_the_lowest_form_eV": {"r²SCAN": 0.09}}], "lowest_form_over_the_lowest_state_of_Cl_here_eV": {"r²SCAN": 1.2, "PBEsol": 1.57, "RPBE": 1.21}, "main_hops": [{"hop": 1, "between_forms": ["B", "B"], "atoms_that_move_A": [["Ru", 2.81], ["Cl", 1.24]], "Cl_at_the_top": {"neighbours_A": {"Ru": [2.3, 2.39, 2.39, 2.4, 2.4, 2.79, 2.81, 2.9, 2.9, 2.9, 2.9]}, "next_atom_beyond_those_A": 3.6, "Voronoi_volume_A3": 12.8, "Bader_charge_e": -0.57}, "top_over_its_two_ends_eV": {"r²SCAN": [2.84, 2.84]}, "top_over_the_lowest_form_eV": {"r²SCAN": 2.93}}, {"hop": 2, "between_forms": ["A", "B"], "atoms_that_move_A": [["Ru", 2.73], ["Cl", 1.34]], "Cl_at_the_top": {"neighbours_A": {"Ru": [2.33, 2.4, 2.42, 2.44, 2.46]}, "next_atom_beyond_those_A": 2.76, "Voronoi_volume_A3": 13.5, "Bader_charge_e": -0.55}, "top_over_its_two_ends_eV": {"r²SCAN": [2.97, 2.88]}, "top_over_the_lowest_form_eV": {"r²SCAN": 2.97}}], "lowest_route_in_any_direction": {"hops_in_a_repeat": 3, "repeat_A": 2.7, "highest_hop": 2, "migration_barrier_eV": {"r²SCAN": 2.97, "PBEsol": 2.86, "RPBE": 2.73}}}, {"defect": "Cl as an interstitial, or on a site beside an interstitial Ru atom", "searched": {"PET-MAD": {"starts": 57, "forms": 6, "paths": 45}, "r²SCAN": {"forms": 2, "paths": 1}}, "forms": [{"form": "A", "Cl": {"neighbours_A": {"Ru": [2.11, 2.11, 2.11, 2.18, 2.18, 2.18]}, "next_atom_beyond_those_A": 3.3, "Voronoi_volume_A3": 9.9, "from_the_nearest_Ru_site_A": 1.81, "Bader_charge_e": -0.65}, "over_the_lowest_form_eV": {"r²SCAN": 0.0}}, {"form": "B", "Cl": {"neighbours_A": {"Ru": [2.04, 2.06, 2.06, 2.06]}, "next_atom_beyond_those_A": 2.77, "Voronoi_volume_A3": 11.5, "from_the_nearest_Ru_site_A": 1.51, "Bader_charge_e": -0.51}, "over_the_lowest_form_eV": {"r²SCAN": 0.1}}], "lowest_form_over_the_lowest_state_of_Cl_here_eV": {"r²SCAN": 3.12, "PBEsol": 3.12, "RPBE": 3.0}, "main_hops": [{"hop": 1, "between_forms": ["A", "B"], "atoms_that_move_A": [["Cl", 1.67]], "Cl_at_the_top": {"neighbours_A": {"Ru": [2.03, 2.03, 2.03]}, "next_atom_beyond_those_A": 2.45, "Voronoi_volume_A3": 10.7, "Bader_charge_e": -0.61}, "top_over_its_two_ends_eV": {"r²SCAN": [0.89, 0.79]}, "top_over_the_lowest_form_eV": {"r²SCAN": 0.89}}], "lowest_route_in_any_direction": {"hops_in_a_repeat": 2, "repeat_A": 2.7, "highest_hop": 1, "migration_barrier_eV": {"r²SCAN": 0.89, "PBEsol": 0.96, "RPBE": 0.82}}}], "at_the_boundary": [{"defect": "Cl on a site", "searched": {"PET-MAD": {"starts": 29, "forms": 13}, "r²SCAN": {"forms": 3}}, "forms": [{"form": "A", "Cl": {"height_A": 0.61, "neighbours_A": {"Ru": [2.3, 2.31, 2.33, 2.42]}, "next_atom_beyond_those_A": 3.03, "Voronoi_volume_A3": 16.0, "from_the_nearest_Ru_site_A": 0.93, "Bader_charge_e": -0.5}, "over_the_lowest_form_eV": {"r²SCAN": 0.0}}], "lowest_form_over_the_lowest_state_of_Cl_here_eV": {"r²SCAN": 0.0, "PBEsol": 0.0, "RPBE": 0.0}}, {"defect": "Cl in place of Ru, with one Ru vacancy", "searched": {"PET-MAD": {"starts": 292, "forms": 241, "paths": 748}, "r²SCAN": {"forms": 11, "paths": 12, "further_tops_looked_at": 14}}, "forms": [{"form": "A", "Cl": {"height_A": 0.49, "neighbours_A": {"Ru": [2.42, 2.57, 2.65, 2.7]}, "next_atom_beyond_those_A": 3.01, "Voronoi_volume_A3": 18.7, "from_the_nearest_Ru_site_A": 1.16, "Bader_charge_e": -0.52}, "emptiest_Ru_site_before_it_was_emptied": {"height_A": 0.56, "neighbours_A": {"Ru": [2.4, 2.46, 2.55, 2.61, 2.61, 2.64, 2.64, 2.64, 2.83, 3.13, 3.13]}, "next_atom_beyond_those_A": 3.53, "Voronoi_volume_A3": 13.9}, "nearest_atom_to_that_site_now_A": 1.35, "Cl_to_that_A": 1.35, "over_the_lowest_form_eV": {"r²SCAN": 0.0}}, {"form": "B", "Cl": {"height_A": 0.09, "neighbours_A": {"Ru": [2.38, 2.39, 2.39, 2.62]}, "next_atom_beyond_those_A": 2.91, "Voronoi_volume_A3": 16.9, "from_the_nearest_Ru_site_A": 1.03, "Bader_charge_e": -0.53}, "emptiest_Ru_site_before_it_was_emptied": {"height_A": 0.56, "neighbours_A": {"Ru": [2.4, 2.46, 2.55, 2.61, 2.61, 2.64, 2.64, 2.64, 2.83, 3.13, 3.13]}, "next_atom_beyond_those_A": 3.53, "Voronoi_volume_A3": 13.9}, "nearest_atom_to_that_site_now_A": 1.88, "Cl_to_that_A": 1.88, "over_the_lowest_form_eV": {"r²SCAN": 0.06}}, {"form": "C", "Cl": {"height_A": 0.19, "neighbours_A": {"Ru": [2.29, 2.3, 2.31]}, "next_atom_beyond_those_A": 2.88, "Voronoi_volume_A3": 17.0, "from_the_nearest_Ru_site_A": 0.96, "Bader_charge_e": -0.53}, "emptiest_Ru_site_before_it_was_emptied": {"height_A": 0.56, "neighbours_A": {"Ru": [2.4, 2.46, 2.55, 2.61, 2.61, 2.64, 2.64, 2.64, 2.83, 3.13, 3.13]}, "next_atom_beyond_those_A": 3.53, "Voronoi_volume_A3": 13.9}, "nearest_atom_to_that_site_now_A": 1.7, "Cl_to_that_A": 1.7, "over_the_lowest_form_eV": {"r²SCAN": 0.48}}, {"form": "D", "Cl": {"height_A": 0.67, "neighbours_A": {"Ru": [2.26, 2.33, 2.39, 2.4]}, "next_atom_beyond_those_A": 2.69, "Voronoi_volume_A3": 13.8, "from_the_nearest_Ru_site_A": 0.32, "Bader_charge_e": -0.55}, "emptiest_Ru_site_before_it_was_emptied": {"height_A": 0.56, "neighbours_A": {"Ru": [2.4, 2.46, 2.55, 2.61, 2.61, 2.64, 2.64, 2.64, 2.83, 3.13, 3.13]}, "next_atom_beyond_those_A": 3.53, "Voronoi_volume_A3": 13.9}, "nearest_atom_to_that_site_now_A": 2.17, "Cl_to_that_A": 4.08, "over_the_lowest_form_eV": {"r²SCAN": 0.61}}, {"form": "E", "Cl": {"height_A": 0.62, "neighbours_A": {"Ru": [2.3, 2.31, 2.33, 2.4]}, "next_atom_beyond_those_A": 3.03, "Voronoi_volume_A3": 15.8, "from_the_nearest_Ru_site_A": 0.91, "Bader_charge_e": -0.5}, "emptiest_Ru_site_before_it_was_emptied": {"height_A": 0.56, "neighbours_A": {"Ru": [2.4, 2.46, 2.55, 2.61, 2.61, 2.64, 2.64, 2.64, 2.83, 3.13, 3.13]}, "next_atom_beyond_those_A": 3.53, "Voronoi_volume_A3": 13.9}, "nearest_atom_to_that_site_now_A": 2.2, "Cl_to_that_A": 4.04, "over_the_lowest_form_eV": {"r²SCAN": 0.71}}], "lowest_form_over_the_lowest_state_of_Cl_here_eV": {"r²SCAN": 0.74, "PBEsol": 0.85, "RPBE": 0.68}, "main_hops": [{"hop": 1, "between_forms": ["D", "D"], "atoms_that_move_A": [["Cl", 3.89]], "Cl_at_the_top": {"height_A": 0.68, "neighbours_A": {"Ru": [2.18, 2.2, 2.23, 2.34, 2.51, 2.51]}, "next_atom_beyond_those_A": 2.97, "Voronoi_volume_A3": 13.0, "Bader_charge_e": -0.6}, "top_over_its_two_ends_eV": {"r²SCAN": [1.03, 1.03]}, "top_over_the_lowest_form_eV": {"r²SCAN": 1.64}}, {"hop": 2, "between_forms": ["C", "D"], "atoms_that_move_A": [["Ru", 2.49], ["Cl", 1.73]], "Cl_at_the_top": {"height_A": 0.07, "neighbours_A": {"Ru": [2.24, 2.25, 2.28, 2.29]}, "next_atom_beyond_those_A": 2.85, "Voronoi_volume_A3": 14.7, "Bader_charge_e": -0.53}, "top_over_its_two_ends_eV": {"r²SCAN": [1.17, 1.03]}, "top_over_the_lowest_form_eV": {"r²SCAN": 1.64}}, {"hop": 3, "between_forms": ["one that isn't listed", "one that isn't listed"], "atoms_that_move_A": [["Ru", 2.62], ["Ru", 2.21], ["Cl", 0.85]], "Cl_at_the_top": {"height_A": 0.37, "neighbours_A": {"Ru": [2.3, 2.32, 2.33, 2.36, 2.45, 2.77, 2.94]}, "next_atom_beyond_those_A": 3.35, "Voronoi_volume_A3": 14.5, "Bader_charge_e": -0.58}, "top_over_the_lowest_form_eV": {"r²SCAN": 1.64}}, {"hop": 4, "between_forms": ["B", "one that isn't listed"], "atoms_that_move_A": [["Ru", 2.53], ["Cl", 1.34]], "Cl_at_the_top": {"height_A": 0.63, "neighbours_A": {"Ru": [2.29, 2.29, 2.31, 2.37]}, "next_atom_beyond_those_A": 3.05, "Voronoi_volume_A3": 16.0, "Bader_charge_e": -0.52}, "top_over_the_lowest_form_eV": {"r²SCAN": 1.81}}, {"hop": 5, "between_forms": ["E", "D"], "atoms_that_move_A": [["Ru", 2.51], ["Cl", 2.09]], "Cl_at_the_top": {"height_A": 0.7, "neighbours_A": {"Ru": [2.18, 2.22, 2.23]}, "next_atom_beyond_those_A": 2.51, "Voronoi_volume_A3": 14.3, "Bader_charge_e": -0.55}, "top_over_its_two_ends_eV": {"r²SCAN": [1.13, 1.23]}, "top_over_the_lowest_form_eV": {"r²SCAN": 1.84}}], "lowest_route_along_[0001]": {"hops_in_a_repeat": 8, "repeat_A": {"[0001]": 4.26, "[5-720]": 0.0}, "highest_hop": 3, "migration_barrier_eV": {"r²SCAN": 1.64, "PBEsol": 1.62, "RPBE": 1.59}}, "lowest_route_along_[5-720]": {"hops_in_a_repeat": 14, "repeat_A": {"[0001]": 0.0, "[5-720]": 9.75}, "highest_hop": 5, "migration_barrier_eV": {"r²SCAN": 1.84, "PBEsol": 1.88, "RPBE": 1.81}}}, {"defect": "Cl as an interstitial, or on a site beside an interstitial Ru atom", "searched": {"PET-MAD": {"starts": 175, "forms": 55, "paths": 567}, "r²SCAN": {"forms": 8, "paths": 13, "further_tops_looked_at": 33}}, "forms": [{"form": "A", "Cl": {"height_A": 1.88, "neighbours_A": {"Ru": [2.16, 2.22, 2.28, 2.29, 2.37]}, "next_atom_beyond_those_A": 2.85, "Voronoi_volume_A3": 12.6, "from_the_nearest_Ru_site_A": 1.05, "Bader_charge_e": -0.57}, "Ru_atom_farthest_off_a_site": {"height_A": 0.13, "neighbours_A": {"Cl": [2.16], "Ru": [2.49, 2.53, 2.57, 2.58, 2.65, 2.68, 2.74, 2.76, 2.93]}, "next_atom_beyond_those_A": 3.36, "Voronoi_volume_A3": 13.3, "from_the_nearest_Ru_site_A": 1.19}, "Cl_to_that_A": 2.16, "host_atoms_well_off_their_sites": 1, "over_the_lowest_form_eV": {"r²SCAN": 0.0}}, {"form": "B", "Cl": {"height_A": 0.62, "neighbours_A": {"Ru": [2.15, 2.2, 2.21, 2.26, 2.37]}, "next_atom_beyond_those_A": 2.67, "Voronoi_volume_A3": 11.7, "from_the_nearest_Ru_site_A": 1.78, "Bader_charge_e": -0.58}, "over_the_lowest_form_eV": {"r²SCAN": 0.05}}, {"form": "C", "Cl": {"height_A": 0.74, "neighbours_A": {"Ru": [2.15, 2.17, 2.18, 2.22, 2.46]}, "next_atom_beyond_those_A": 2.95, "Voronoi_volume_A3": 12.6, "from_the_nearest_Ru_site_A": 1.43, "Bader_charge_e": -0.56}, "host_atoms_well_off_their_sites": 1, "over_the_lowest_form_eV": {"r²SCAN": 0.29}}, {"form": "D", "Cl": {"height_A": 0.72, "neighbours_A": {"Ru": [2.15, 2.18, 2.19, 2.22, 2.47]}, "next_atom_beyond_those_A": 2.98, "Voronoi_volume_A3": 12.7, "from_the_nearest_Ru_site_A": 1.42, "Bader_charge_e": -0.56}, "host_atoms_well_off_their_sites": 2, "over_the_lowest_form_eV": {"r²SCAN": 0.29}}, {"form": "E", "Cl": {"height_A": 0.87, "neighbours_A": {"Ru": [2.14, 2.15, 2.27, 2.31, 2.35, 2.57]}, "next_atom_beyond_those_A": 2.95, "Voronoi_volume_A3": 12.5, "from_the_nearest_Ru_site_A": 1.38, "Bader_charge_e": -0.61}, "host_atoms_well_off_their_sites": 1, "over_the_lowest_form_eV": {"r²SCAN": 0.72}}, {"form": "F", "Cl": {"height_A": 0.36, "neighbours_A": {"Ru": [2.28, 2.35, 2.35, 2.35, 2.41]}, "next_atom_beyond_those_A": 2.9, "Voronoi_volume_A3": 14.7, "from_the_nearest_Ru_site_A": 1.1, "Bader_charge_e": -0.56}, "Ru_atom_farthest_off_a_site": {"height_A": 0.47, "neighbours_A": {"Ru": [2.15, 2.43, 2.45, 2.53, 2.55, 2.55, 2.6, 2.74]}, "next_atom_beyond_those_A": 3.13, "Voronoi_volume_A3": 13.1, "from_the_nearest_Ru_site_A": 1.54}, "Cl_to_that_A": 3.13, "host_atoms_well_off_their_sites": 1, "over_the_lowest_form_eV": {"r²SCAN": 1.49}}], "lowest_form_over_the_lowest_state_of_Cl_here_eV": {"r²SCAN": 0.94, "PBEsol": 0.72, "RPBE": 0.89}, "main_hops": [{"hop": 1, "between_forms": ["C", "D"], "atoms_that_move_A": [["Cl", 1.46], ["Ru", 0.85]], "Cl_at_the_top": {"height_A": 0.77, "neighbours_A": {"Ru": [2.11, 2.12, 2.18, 2.4, 2.42, 2.44]}, "next_atom_beyond_those_A": 3.01, "Voronoi_volume_A3": 11.8, "Bader_charge_e": -0.63}, "top_over_its_two_ends_eV": {"r²SCAN": [0.93, 0.93]}, "top_over_the_lowest_form_eV": {"r²SCAN": 1.22}}, {"hop": 2, "between_forms": ["F", "E"], "atoms_that_move_A": [["Cl", 2.83], ["Ru", 2.4], ["Ru", 1.28]], "Cl_at_the_top": {"height_A": 0.58, "neighbours_A": {"Ru": [2.28, 2.29, 2.36, 2.44, 2.66, 2.73, 2.74]}, "next_atom_beyond_those_A": 2.97, "Voronoi_volume_A3": 13.7, "Bader_charge_e": -0.58}, "top_over_its_two_ends_eV": {"r²SCAN": [0.27, 1.04]}, "top_over_the_lowest_form_eV": {"r²SCAN": 1.76}}], "lowest_route_along_[0001]": {"hops_in_a_repeat": 5, "repeat_A": {"[0001]": 4.26, "[5-720]": 0.0}, "highest_hop": 1, "migration_barrier_eV": {"r²SCAN": 1.22, "PBEsol": 1.31, "RPBE": 1.16}}, "lowest_route_along_[5-720]": {"hops_in_a_repeat": 8, "repeat_A": {"[0001]": 0.0, "[5-720]": 9.75}, "highest_hop": 2, "migration_barrier_eV": {"r²SCAN": 1.76, "PBEsol": 1.92, "RPBE": 1.64}}}], "result": {"in the perfect crystal": {"carried_in_r²SCAN_by": "Cl as an interstitial, or on a site beside an interstitial Ru atom", "activation_energy_eV": {"r²SCAN": 4.01, "PBEsol": 4.08, "RPBE": 3.82}}, "along [0001]": {"carried_in_r²SCAN_by": "Cl as an interstitial, or on a site beside an interstitial Ru atom", "activation_energy_eV": {"r²SCAN": 2.16, "PBEsol": 2.03, "RPBE": 2.06}}, "along [5-720]": {"carried_in_r²SCAN_by": "Cl in place of Ru, with one Ru vacancy", "activation_energy_eV": {"r²SCAN": 2.57, "PBEsol": 2.64, "RPBE": 2.49}}, "segregation_energy_eV_negative_if_bound": {"r²SCAN": -2.02, "PBEsol": -1.86, "RPBE": -1.82}, "easiest_top_over_the_lowest_state_in_the_perfect_crystal_eV": {"r²SCAN": 0.14, "PBEsol": 0.17, "RPBE": 0.24}, "easiest_direction_less_the_perfect_crystal_eV": {"r²SCAN": -1.85, "PBEsol": -2.05, "RPBE": -1.77}, "agreement": "The methods agree on the sign. In r²SCAN, PBEsol and RPBE the activation energy is lower along the boundary. They span 0.28 eV, or 14% of the largest.", "with_the_segregation_energy_counted": {"about": "That difference plus the segregation energy is the change in the activation energy of the flux of Cl, while it's dilute and in equilibrium with the perfect crystal. A strongly bound one soon fills its sites, and then gains less.", "easiest_direction_less_the_perfect_crystal_eV": {"r²SCAN": -3.87, "PBEsol": -3.91, "RPBE": -3.58}, "agreement": "The methods agree on the sign. In r²SCAN, PBEsol and RPBE that flux has a lower activation energy along the boundary. They span 0.33 eV, or 8% of the largest."}, "log10_rates": {"about": "The common logarithm of (kT/h) exp(−E/kT), per second, with that activation energy as E. The prefactor is assumed, and entropies and correlation are left out, so it may be off by a few powers of ten.", "at_100_C": {"easiest direction": {"r²SCAN": -16.3, "PBEsol": -14.5, "RPBE": -14.9, "spread": 1.8}, "perfect crystal": {"r²SCAN": -41.3, "PBEsol": -42.2, "RPBE": -38.7, "spread": 3.5}}, "at_400_C": {"easiest direction": {"r²SCAN": -3.0, "PBEsol": -2.1, "RPBE": -2.3, "spread": 0.9}, "perfect crystal": {"r²SCAN": -16.9, "PBEsol": -17.4, "RPBE": -15.5, "spread": 1.9}}}}, "structures": {"of": "Cl as an interstitial, or on a site beside an interstitial Ru atom, at the boundary, relaxed in r²SCAN", "cell_A": [[8.5247, 0.0, 0.0], [4.2623, 9.7498, 0.0], [0.0, 0.0, 23.9904]], "boundary_at_z_A": 12.0, "symbols": "Ru Ru Ru Ru Ru Ru Ru Ru Ru Ru Ru Ru Ru Ru Ru Ru Ru Ru Ru Ru Ru Ru Ru Ru Ru Ru Ru Ru Ru Ru Ru Ru Ru Ru Ru Ru Ru Ru Ru Ru Ru Ru Ru Ru Ru Ru Ru Ru Ru Ru Ru Ru Ru Ru Ru Ru Ru Ru Ru Ru Ru Ru Ru Ru Ru Ru Ru Ru Ru Ru Ru Ru Ru Ru Ru Ru Ru Ru Ru Ru Ru Ru Ru Ru Ru Ru Ru Ru Ru Ru Ru Ru Ru Ru Ru Ru Ru Ru Ru Ru Ru Ru Ru Ru Ru Ru Ru Ru Ru Ru Ru Ru Ru Ru Ru Ru Ru Ru Ru Ru Ru Ru Ru Ru Ru Ru Ru Ru Ru Ru Ru Ru Ru Ru Ru Ru Ru Ru Ru Ru Ru Ru Ru Ru Cl", "lowest_form_A": [[3.2, 2.25, 0.56], [1.07, 8.08, 0.67], [3.2, 9.56, 0.87], [1.07, 5.43, 0.98], [3.2, 6.9, 1.82], [1.07, 2.8, 1.96], [1.07, 7.67, 22.03], [3.2, 2.03, 22.17], [1.07, 0.56, 23.01], [3.2, 4.69, 23.12], [1.07, 3.2, 23.32], [3.2, 7.13, 23.43], [7.46, 2.25, 0.56], [5.33, 8.08, 0.67], [7.46, 9.56, 0.87], [5.33, 5.43, 0.98], [7.46, 6.9, 1.82], [5.33, 2.8, 1.96], [5.33, 7.67, 22.03], [7.46, 2.03, 22.17], [5.33, 0.56, 23.01], [7.46, 4.69, 23.12], [5.33, 3.2, 23.32], [7.46, 7.13, 23.43], [3.2, 4.31, 2.2], [1.08, 0.19, 2.47], [3.21, 1.64, 3.02], [1.07, 7.28, 3.22], [3.21, 8.79, 3.56], [1.08, 4.69, 3.73], [3.21, 6.15, 4.3], [1.08, 2.05, 4.51], [3.22, 3.56, 4.84], [1.09, 9.19, 5.06], [3.22, 0.93, 5.58], [1.08, 6.55, 5.79], [3.23, 8.06, 6.16], [1.09, 3.94, 6.35], [3.23, 5.43, 6.88], [1.08, 1.32, 7.09], [3.22, 2.82, 7.43], [1.12, 8.46, 7.65], [3.2, 0.26, 8.09], [1.1, 5.79, 8.36], [3.25, 7.31, 8.73], [1.08, 3.22, 8.93], [3.22, 4.66, 9.45], [1.06, 0.55, 9.79], [3.2, 2.14, 10.04], [1.19, 7.59, 10.15], [3.26, 9.17, 11.03], [1.08, 5.02, 11.11], [3.2, 6.5, 11.34], [1.1, 2.61, 11.44], [1.03, 7.39, 12.58], [3.18, 1.68, 12.7], [0.95, 0.22, 13.02], [3.15, 4.34, 13.05], [1.02, 2.84, 13.85], [3.15, 6.93, 14.0], [1.02, 5.43, 14.28], [3.15, 9.56, 14.56], [1.02, 8.1, 15.05], [3.17, 2.45, 15.26], [1.03, 0.95, 15.63], [3.16, 5.05, 15.79], [1.04, 3.58, 16.35], [3.17, 7.69, 16.55], [1.03, 6.18, 16.89], [3.17, 0.56, 17.15], [1.04, 8.82, 17.64], [3.17, 3.18, 17.84], [1.04, 1.68, 18.21], [3.18, 5.8, 18.4], [1.05, 4.32, 18.93], [3.18, 8.43, 19.15], [1.05, 6.93, 19.48], [3.18, 1.28, 19.7], [1.05, 9.56, 20.26], [3.19, 3.92, 20.43], [1.06, 2.41, 20.77], [3.19, 6.51, 20.96], [1.06, 5.07, 21.52], [3.19, 9.19, 21.79], [7.46, 4.31, 2.21], [5.34, 0.19, 2.47], [7.47, 1.63, 3.03], [5.34, 7.28, 3.22], [7.47, 8.8, 3.56], [5.34, 4.69, 3.73], [7.47, 6.15, 4.3], [5.35, 2.05, 4.5], [7.48, 3.55, 4.84], [5.35, 9.18, 5.06], [7.49, 0.92, 5.59], [5.35, 6.56, 5.8], [7.48, 8.06, 6.15], [5.35, 3.94, 6.35], [7.48, 5.42, 6.88], [5.38, 1.32, 7.07], [7.49, 2.81, 7.44], [5.36, 8.46, 7.67], [7.53, 0.19, 8.21], [5.35, 5.81, 8.39], [7.48, 7.26, 8.7], [5.36, 3.21, 8.93], [7.48, 4.65, 9.44], [5.46, 0.64, 9.64], [7.52, 2.09, 10.04], [5.33, 7.68, 10.21], [7.24, 8.82, 12.12], [5.29, 4.99, 11.09], [7.42, 6.37, 11.36], [5.33, 2.59, 11.43], [5.25, 7.34, 12.62], [7.42, 1.68, 12.68], [5.33, 0.17, 12.99], [7.43, 4.3, 13.06], [5.3, 2.84, 13.84], [7.42, 6.93, 13.97], [5.3, 5.41, 14.3], [7.42, 9.6, 14.56], [5.29, 8.11, 15.06], [7.42, 2.45, 15.26], [5.3, 0.95, 15.62], [7.43, 5.04, 15.81], [5.3, 3.58, 16.35], [7.43, 7.69, 16.55], [5.3, 6.18, 16.89], [7.43, 0.55, 17.12], [5.31, 8.82, 17.64], [7.44, 3.18, 17.84], [5.31, 1.68, 18.21], [7.44, 5.8, 18.4], [5.31, 4.32, 18.93], [7.44, 8.43, 19.15], [5.31, 6.93, 19.48], [7.44, 1.27, 19.7], [5.32, 9.56, 20.26], [7.45, 3.92, 20.43], [5.32, 2.41, 20.77], [7.45, 6.51, 20.97], [5.32, 5.07, 21.52], [7.45, 9.19, 21.79], [3.73, -0.66, 10.12]], "top_of_the_easiest_route_A": [[3.2, 2.25, 0.56], [1.07, 8.08, 0.67], [3.2, 9.56, 0.87], [1.07, 5.43, 0.98], [3.2, 6.9, 1.82], [1.07, 2.8, 1.96], [1.07, 7.67, 22.03], [3.2, 2.03, 22.17], [1.07, 0.56, 23.01], [3.2, 4.69, 23.12], [1.07, 3.2, 23.32], [3.2, 7.13, 23.43], [7.46, 2.25, 0.56], [5.33, 8.08, 0.67], [7.46, 9.56, 0.87], [5.33, 5.43, 0.98], [7.46, 6.9, 1.82], [5.33, 2.8, 1.96], [5.33, 7.67, 22.03], [7.46, 2.03, 22.17], [5.33, 0.56, 23.01], [7.46, 4.69, 23.12], [5.33, 3.2, 23.32], [7.46, 7.13, 23.43], [3.2, 4.31, 2.21], [1.07, 0.19, 2.47], [3.2, 1.62, 3.02], [1.07, 7.27, 3.21], [3.2, 8.79, 3.56], [1.07, 4.68, 3.73], [3.2, 6.14, 4.3], [1.07, 2.03, 4.5], [3.2, 3.54, 4.83], [1.07, 9.18, 5.06], [3.19, 0.9, 5.58], [1.07, 6.53, 5.79], [3.2, 8.04, 6.15], [1.07, 3.92, 6.33], [3.21, 5.4, 6.88], [1.07, 1.29, 7.09], [3.2, 2.79, 7.43], [1.07, 8.44, 7.64], [3.17, 0.17, 8.14], [1.07, 5.74, 8.31], [3.21, 7.28, 8.71], [1.07, 3.18, 8.93], [3.19, 4.64, 9.46], [1.07, 0.5, 9.75], [3.16, 2.04, 10.02], [1.08, 7.44, 10.12], [3.47, 9.12, 11.29], [1.07, 5.03, 11.18], [3.24, 6.45, 11.35], [1.07, 2.6, 11.42], [1.06, 7.33, 12.63], [3.17, 1.74, 12.7], [1.06, 0.26, 12.98], [3.2, 4.36, 13.07], [1.06, 2.87, 13.85], [3.21, 6.97, 14.0], [1.06, 5.45, 14.31], [3.22, 9.6, 14.57], [1.06, 8.12, 15.09], [3.2, 2.48, 15.28], [1.06, 0.98, 15.63], [3.2, 5.08, 15.79], [1.06, 3.6, 16.36], [3.2, 7.71, 16.56], [1.06, 6.2, 16.91], [3.19, 0.57, 17.13], [1.06, 8.84, 17.65], [3.2, 3.2, 17.85], [1.06, 1.7, 18.22], [3.2, 5.81, 18.4], [1.06, 4.33, 18.94], [3.2, 8.44, 19.16], [1.06, 6.94, 19.49], [3.19, 1.29, 19.7], [1.06, 9.57, 20.27], [3.2, 3.93, 20.44], [1.07, 2.42, 20.78], [3.2, 6.52, 20.97], [1.06, 5.08, 21.53], [3.2, 9.19, 21.79], [7.46, 4.31, 2.21], [5.33, 0.19, 2.46], [7.46, 1.62, 3.02], [5.33, 7.28, 3.22], [7.46, 8.79, 3.56], [5.33, 4.68, 3.72], [7.46, 6.14, 4.3], [5.33, 2.04, 4.48], [7.46, 3.54, 4.83], [5.33, 9.17, 5.06], [7.47, 0.9, 5.58], [5.33, 6.54, 5.79], [7.46, 8.04, 6.15], [5.33, 3.93, 6.34], [7.45, 5.41, 6.88], [5.33, 1.3, 7.0], [7.46, 2.79, 7.43], [5.33, 8.43, 7.66], [7.49, 0.17, 8.15], [5.33, 5.8, 8.36], [7.46, 7.28, 8.72], [5.33, 3.22, 8.93], [7.47, 4.64, 9.46], [5.33, 0.72, 9.46], [7.51, 2.04, 10.02], [5.33, 7.63, 10.16], [7.19, 9.12, 11.31], [5.33, 4.96, 11.1], [7.42, 6.45, 11.34], [5.33, 2.57, 11.42], [5.33, 7.46, 12.55], [7.49, 1.74, 12.7], [5.32, 0.21, 13.24], [7.46, 4.36, 13.07], [5.33, 2.87, 13.85], [7.44, 6.96, 13.99], [5.33, 5.47, 14.27], [7.43, 9.6, 14.56], [5.33, 8.12, 15.06], [7.46, 2.48, 15.28], [5.33, 0.99, 15.68], [7.46, 5.08, 15.79], [5.33, 3.61, 16.35], [7.46, 7.71, 16.56], [5.33, 6.21, 16.89], [7.46, 0.57, 17.13], [5.33, 8.84, 17.64], [7.46, 3.2, 17.85], [5.33, 1.7, 18.24], [7.46, 5.81, 18.4], [5.33, 4.33, 18.94], [7.46, 8.44, 19.16], [5.33, 6.94, 19.48], [7.46, 1.29, 19.7], [5.33, 9.57, 20.27], [7.46, 3.93, 20.44], [5.33, 2.42, 20.77], [7.46, 6.52, 20.97], [5.33, 5.08, 21.53], [7.46, 9.19, 21.79], [1.08, 9.32, 11.23]]}, "notes_on_the_results": {"doubts": ["For Cl as an interstitial, or on a site beside an interstitial Ru atom, at the boundary: its highest hop along [5-720] moves 3 atoms at once, by 6.5 Å in all, in a cell only 8.5 Å wide, so its barrier may depend on that width."]}, "run_times": ["search for forms and paths on the learned potential PET-MAD, 30 runs (95 to 145 atoms): 2 to 2,272 s each on 8 vCPUs (AMD EPYC, Intel Xeon).", "search for forms and paths on the learned potential PET-MAD, 2 runs (143 to 145 atoms): 4,320 to 7,655 s each on 16 vCPUs (AMD EPYC).", "force constants on the learned potential PET-MAD, from which DFT's optimiser starts, 22 runs (143 to 145 atoms): 30 to 166 s each on 8 vCPUs (AMD EPYC, Intel Xeon).", "r²SCAN relaxations of forms, paths and saddles in the DFT code, 30 runs (143 to 145 atoms): 15 to 211 s each on one H100.", "r²SCAN single point, with a search for lower electronic states, in the DFT code, 19 runs (143 to 145 atoms): 50 to 67 s each on one H100.", "PBEsol stresses of the perfect crystal, for its lattice, in the DFT code (2 atoms): 13 s on 16 vCPUs (AMD EPYC).", "PBEsol single point, with a search for lower electronic states, in the DFT code, 12 runs (143 to 145 atoms): 24 to 39 s each on one H100.", "RPBE stresses of the perfect crystal, for its lattice, in the DFT code (2 atoms): 13 s on 16 vCPUs (AMD EPYC).", "RPBE single point, with a search for lower electronic states, in the DFT code, 12 runs (143 to 145 atoms): 25 to 33 s each on one H100.", "r²SCAN single point, with a search for lower electronic states, in the DFT code (144 atoms): 60 s on one H200.", "r²SCAN relaxations of forms, paths and saddles in the DFT code, 9 runs (95 to 97 atoms): 210 to 1,091 s each on 8 vCPUs (AMD EPYC 9755, Intel Xeon 6975P-C).", "r²SCAN single point, with a search for lower electronic states, in the DFT code, 9 runs (95 to 97 atoms): 676 to 1,368 s each on 8 vCPUs (AMD EPYC, AMD EPYC 9755, Intel Xeon).", "PBEsol single point, with a search for lower electronic states, in the DFT code, 7 runs (95 to 97 atoms): 264 to 459 s each on 8 vCPUs (AMD EPYC, AMD EPYC 9755).", "RPBE single point, with a search for lower electronic states, in the DFT code, 7 runs (95 to 97 atoms): 291 to 627 s each on 8 vCPUs (AMD EPYC, AMD EPYC 9755, Intel Xeon)."]}